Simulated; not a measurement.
{"formula": "Ba2U2O7", "space_group": "Imma", "property": "refractive index and optical absorption", "method": {"name": "r²SCAN+U by independent particles, moved to HSE06's gap, without excitons, local fields, phonons or spin–orbit coupling", "program": "dft", "known_error": "We have no test on magnets, and in our tests on 54 other crystals with direct gaps over 1.2 eV, it missed the refractive index measured below the gap by 3% on average."}, "notes": ["Spin–orbit coupling, which is left out, splits a partly filled f shell, and may change the gap and this spectrum markedly.", "The onsets share the error of HSE06's gap. We have no test on such magnets, and in our tests on four magnetic dioxides of actinides HSE06 missed the measured gap by 0.3 eV on average.", "The remaining notes are on the crystal's structure and ground state.", "The ground state's moments on uranium are the spins alone, without the orbital moments that spin–orbit coupling brings. The real moments on uranium, and their order, may be quite different, or they may vanish.", "In our tests on UO₂, CeO₂ and CeF₃, the gap in r²SCAN+U was about 1 to 3 eV too narrow (against the measured gaps in Chen and Kaltsoyannis, J. Phys. Chem. C 126, 11426, 2022; Lukens et al., Chemical Science, 2023; and Itoh et al., Journal of Luminescence, 2009).", "With spin–orbit coupling a gap in r²SCAN+U is usually too narrow, so it needn't be nearer the real one than the gap without.", "r²SCAN+U can choose the wrong magnetic order, or give one to a crystal that really has none."], "caution": "The crystal's structure or ground state is in some doubt; see the notes after the results.", "values": {"refractive_index_at_long_wavelengths": 1.98, "electronic_permittivity": 3.93, "refractive_index_at_589_nm": 2.02, "refractive_index_at_589_nm_by_polarisation": {"along a": 2.01, "along b": 2.02, "along c": 2.04}, "birefringence_at_long_wavelengths": 0.031, "birefringence_at_589_nm": 0.033, "abbe_number": 34, "onset_of_direct_absorption_at_1_per_μm_eV": 4.91, "onset_above_band_gap_eV": 1.4, "onset_of_direct_absorption_at_10_per_μm_eV": 5.45, "direct_absorption_at_589_nm_per_μm": 0, "efficiency_of_an_ideal_solar_cell_0.5_μm_thick_by_direct_absorption_percent": 0.1}, "structure": {"cell": {"a": 8.188, "b": 11.339, "c": 8.224}, "sites": [["Ba", "4a", 0, 0, 0], ["Ba", "4c", 0.25, 0.25, 0.25], ["U", "4b", 0, 0, 0.5], ["U", "4d", 0.25, 0.25, 0.75], ["O", "4e", 0, 0.25, 0.8391], ["O", "8h", 0, 0.0933, 0.2844], ["O", "16j", 0.2046, 0.119, 0.567]], "relaxed_in": "r²SCAN+U (U = 1 eV on uranium)", "starting_structure": "a calculated one from the Materials Project"}, "ground_state": {"method": "r²SCAN+U", "program": "dft", "energy_above_hull_meV_per_atom": 0, "magnetic_order": "ferrimagnetic", "kind_of_order_is_decided_in_this_method": false}, "notes_on_the_results": {"notes": ["Every transition is moved up by 1.34 eV, which makes the least direct gap 3.63 eV, as in HSE06. The band gap in HSE06 is 3.50 eV, and without a phonon or the flip of a spin nothing is absorbed between the two.", "The transition across r²SCAN+U's least direct gap, at Γ, is forbidden or nearly so: its Kane energy 2|p|²/m is under 0.01 eV. The first transition at that point whose mean Kane energy is 1 eV or more lies 2.32 eV higher.", "Direct absorption that is under 1 per μm, but can still matter in a thick piece, begins at the least direct gap of 3.63 eV.", "Some polarisation reaches 1 per μm at 4.88 eV, and at 4.97 eV all of them do, a spread of 0.09 eV. By axis, it is first reached at 4.88 eV along a, 4.97 eV along b and 4.91 eV along c.", "Up to 11 eV, the mean ε₂, smoothed, has a peak of 4.7 at 8.5 eV.", "In a magnet one shift for all transitions is crude, and those within an ion's own shell, which colour many such crystals, are missing. With uranium, spin–orbit coupling could lower the edge by anything from almost nothing to about 1.2 eV, depending on which states form it. If p, d or f levels of uranium form a band edge, spin–orbit coupling mixes them, which can brighten a weak or forbidden transition, though not one that parity forbids, and can shrink the spread between polarisations. r²SCAN+U misplaces the f levels of uranium, so the transitions from or to them are unreliable.", "The remaining notes are on the crystal's structure and ground state.", "The magnetic order is undecided, since the lowest states are too close to rank with confidence. Its opposed U moments are equal, as in an antiferromagnet, and it counts as ferrimagnetic only because no symmetry relates their sites."]}, "run_times": {"this_property": ["HSE06 single point with band energies, 2 runs (22 atoms, 3×3×3 k-mesh, bands at 5 k-points, spin-polarised): 6.7 to 7.0 min each on 16 vCPUs (AMD EPYC).", "PBEsol+U single point, 2 runs (22 atoms, 2×2×2 k-mesh, spin-polarised): 20 to 26 s each on 4 vCPUs (AMD EPYC).", "PBEsol+U search for the lowest filling of the orbitals (22 atoms, 2×2×2 k-mesh, spin-polarised, light settings): 22 s on 4 vCPUs (AMD EPYC).", "r²SCAN+U single point with independent-particle optics, 2 runs (22 atoms, 5×5×5 k-mesh, spin-polarised): 57 s (1 k-point for the optics, 102 empty bands) and 22 min (145 empty bands) on 16 vCPUs (AMD EPYC).", "Together these used 9.8 vCPU-hours."]}}